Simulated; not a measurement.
{"formula": "KMg4AsP2", "space_group": "P4/mmm", "property": "relaxed structure and formation energy", "method": {"name": "r²SCAN", "program": "dft", "known_error": "On compounds other than oxides and halides in our tests, it missed measured formation enthalpies by 0.06 eV per atom and volumes by 1.6% on average. Its competing phases and elements may have used any of our builds. Put on one zero, their energies agreed within 0.13 meV per atom in nine of ten, but about one magnetic run in fifty ended in another state."}, "notes": ["A learned potential took the relaxation's first steps, and DFT finished it. No distortion of lower symmetry was looked for, except any that an order of spins or orbitals brings, so the crystal may be unstable against one.", "The hull is built from a list of measured and predicted phases of these elements, in the same method. Most of those were relaxed by a learned potential and then loosely by DFT, which in a few left the potential's cell as it was.", "Our list of phases has no other structure of this formula, so none was compared.", "The gap in r²SCAN is typically 20 to 30% too narrow, by our tests."], "values": {"formation_energy_eV_per_atom": -0.775, "energy_above_hull_meV_per_atom": 59, "cohesive_energy_eV_per_atom": 2.94, "band_gap_eV": 1.42, "gap_is_direct": false, "least_direct_gap_eV": 1.83, "density_g_per_cm3": 2.32, "volume_Å3_per_atom": 24.47, "magnetic_order": "none", "dimensions_of_bonding": 3, "is_polar": false, "nearest_neighbours_Å": {"Mg–P": 2.52, "Mg–As": 2.76, "K–P": 3.78}, "neighbours": {"K": "8 P at 3.78 Å [KP₈ cube]", "Mg": "2 P at 2.52 Å and 2 As at 2.76 Å [MgP₂As₂ tetrahedron, angles 105 to 120°]", "As": "8 Mg at 2.76 Å", "P": "4 Mg at 2.52 Å and 4 K at 3.78 Å"}, "shortest_distances_of_other_pairs_Å": {"Mg–Mg": 3.09}, "lowest_mixture_of_other_formulas": [{"formula": "Mg3P2", "space_group": "Ia-3", "share_of_atoms": 0.625, "formation_energy_eV_per_atom": -0.824, "structure_is_from": "the Materials Project"}, {"formula": "KMgAs", "space_group": "P4/nmm", "share_of_atoms": 0.375, "formation_energy_eV_per_atom": -0.852, "structure_is_from": "the Materials Project"}], "energy_above_that_mixture_meV_per_atom": 59}, "structure": {"cell": {"a": 4.375, "c": 10.229}, "sites": [["K", "1a", 0, 0, 0], ["Mg", "4i", 0, 0.5, 0.3348], ["As", "1b", 0, 0, 0.5], ["P", "2h", 0.5, 0.5, 0.2118]], "relaxed_in": "r²SCAN", "before_relaxation": {"source": "a calculated one from the Alexandria database", "space_group": "P4/mmm", "cell": {"a": 4.394, "c": 10.316}, "sites": [["K", "1a", 0, 0, 0], ["Mg", "4i", 0, 0.5, 0.3344], ["As", "1b", 0, 0, 0.5], ["P", "2h", 0.5, 0.5, 0.21]]}}, "notes_on_the_results": {"notes": ["Through its 2 As and 2 P, Mg shares edges with 5 Mg, and corners with 10 Mg (Mg–P/As–Mg 105 to 180°). That count leaves out K.", "The formation energy is relative to bcc K, hcp Mg, black As (not its usual form) and black P (measured enthalpies usually start from red P or else from white P, which lies higher).", "No moments survive from a start with parallel spins.", "The band gap is indirect, from a point near k = (0.12, 0.13, 0) to M. The least direct gap lies at M. Here k is in the reciprocal axes of the conventional cell."]}, "run_times": {"relaxation_and_ground_state": ["The learned potential PET-MAD, first guess at the structure, which DFT may not use (8 atoms): 14 s on 4 vCPUs (AMD EPYC).", "r²SCAN single point (8 atoms, 64 k-points, spin-polarised): 14 s on 4 vCPUs (Intel Xeon).", "r²SCAN relaxation, 2 runs (8 atoms): 8 s (196 k-points, 2 steps) and 22 s (64 k-points, 5 steps) on 4 vCPUs.", "r²SCAN single point with band energies, 2 runs (8 atoms, 64 k-points): 9 s (bands at 36 k-points) and 11 s (bands at 42 k-points) on 4 vCPUs (Intel Xeon).", "Together these used 5.2 vCPU-minutes."]}}